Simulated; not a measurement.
{"formula": "Zr4Ni2N", "space_group": "Fd-3m", "property": "plasma frequency and Fermi velocity", "method": {"name": "r²SCAN", "program": "The DFT code and BoltzTraP2 26.3.1", "known_error": "In our tests on 28 metals, its plasma frequencies missed the measured ones by 13% in the median and were mostly too high, most of all in the magnets Fe and FeSn, at 1.7 and 2.6 times the measured."}, "notes": ["BoltzTraP2 interpolated the bands from 56 irreducible k-points. The sums over the Fermi surface are at 300 K, without spin–orbit coupling. The plasma frequency is Drude's, unscreened. All electrons are taken to have one mean free path λ, which isn't calculated. Correlations that make electrons heavier are left out."], "structure": {"origin_choice": 2, "cell": {"a": 12.185}, "sites": [["Zr", "16c", 0, 0, 0], ["Zr", "48f", 0.4415, 0.125, 0.125], ["Ni", "32e", 0.2163, 0.2163, 0.2163], ["N", "16d", 0.5, 0.5, 0.5]], "relaxed_in": "r²SCAN", "starting_structure": "a calculated one from the Materials Project"}, "values": {"plasma_frequency_eV": 1.9, "rms_fermi_velocity_1e5_m_per_s": 1.92, "resistivity_times_mean_free_path_1e-16_ohm_m2": 28.2}, "ground_state": {"method": "r²SCAN", "program": "dft", "energy_above_hull_meV_per_atom": 37, "magnetic_order": "none"}, "notes_on_the_results": {"notes": ["On their own k-mesh, these sums have 0.61 states per eV and atom at the Fermi level."]}, "run_times": {"this_property": ["r²SCAN single point with band energies, 5 runs (28 atoms, 5×5×5 k-mesh): from 12 s (bands at 16 k-points) to 2.0 min (bands at 320 k-points) on 16 vCPUs (AMD EPYC), summing to 4.2 min.", "BoltzTraP2, band interpolation and Boltzmann transport, 3 runs (28 atoms, 16 bands): from 3 s (56 irreducible k-points) to 4 s (29 irreducible k-points) on 4 vCPUs (AMD EPYC), summing to 11 s.", "Together these used 68 vCPU-minutes."]}}